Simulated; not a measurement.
{"formula": "TiN", "space_group": "Fm-3m", "property": "dilute substitutional solute", "of": {"solute": "Mo"}, "method": {"name": "r²SCAN supercell, relaxed in a fixed cell and corrected for its strain", "program": "dft", "known_error": "In pure non-magnetic metals, plain r²SCAN missed 22 measured heats of solution by 0.13 eV on average and up to 0.5, 32 changes of volume by 0.6 Å³ and up to 3.8, with transition metals' the worst, and 18 bindings with a vacancy by 0.07 eV and up to 0.2, and all three heats at saturation were 0.3 to 0.7 eV too high; no compound was checked."}, "notes": ["One atom of Mo took the place of one of Ti or N in a supercell of 72 atoms that repeats every 9.5 Å, and the atoms were relaxed in the fixed cell. Each of two unlike sites was calculated.", "No site between the atoms was calculated. Each relaxation kept its starting symmetry, so a lower form with less would have been missed. Zero-point motion and the entropy of vibrations are left out."], "values": {"replaces": "Ti", "heat_of_solution_from_its_element_eV": 0.36, "chemical_potential_of_the_replaced_atom_for_that_heat_from_its_element_eV": -2.86, "heat_of_solution_at_saturation_eV": 0.42, "change_of_volume_Å3_per_solute_atom": 1.1, "strongest_binding_with_a_neighbouring_vacancy_that_is_not_rare_at_that_chemical_potential_eV": 0.13, "that_vacancy_is_of": "Ti"}, "structure": {"cell": {"a": 4.232}, "sites": [["Ti", "4a", 0, 0, 0], ["N", "4b", 0.5, 0.5, 0.5]], "relaxed_in": "r²SCAN", "starting_structure": "a measured one from the Crystallography Open Database"}, "ground_state": {"method": "r²SCAN", "program": "dft", "energy_above_hull_meV_per_atom": 0, "magnetic_order": "none"}, "notes_on_the_results": {"notes": ["Its heat of solution on Ti is 0.36 eV, counted from bcc Mo (space group Im-3m). That is for the growth of the host that favours the solute most, with a chemical potential, counted from the element at 0 K, of −2.86 eV for Ti, in equilibrium with N₂ gas at 1000 K and 1 bar. It would be 9.01 eV on N, in the growth that favours each. So those differences aren't site preferences. In a growth in which the host is poorest in Ti, the Mo prefers the site of Ti to that of N by 10.54 eV. In a growth in which the host is poorest in N, the Mo prefers the site of Ti to that of N by 6.76 eV. At saturation the heat on Ti is 0.42 eV, with chemical potentials, counted from the elements at 0 K, of 0.00 eV for Mo and −2.80 eV for Ti, in equilibrium with elemental Mo and solid Mo₅N₆ (structure by analogy). That heat depends on how stable solid Mo₅N₆ really is, for which only a predicted structure was used. The higher that is, the less dissolves.", "Relaxing moves the nearest atoms: 6 N by 0.05 Å outwards on average. By the cell's stress and the host's bulk modulus, each atom of Mo would swell the crystal by 1.1 Å³, or 12% of a mean atom's volume. The Mo has next to no moment.", "Its binding energy with a vacancy of Ti at 2.99 Å is 0.13 eV, so they attract. There the Mo, which is on Ti, moves 0.03 Å towards the empty site. With other neighbours it is 0.61 eV for N at 2.12 Å. Each is counted from the solute and the vacancy in cells of their own, with every cell corrected for its strain. A lone vacancy takes 0.17 eV on Ti and 2.02 eV on N, in the growth for which the heat of solution is given. A kind that takes over 0.3 eV more than the cheapest is rare, and its binding doesn't count."]}, "run_times": {"this_property": ["Choice of a supercell: 6 s on 16 vCPUs (Intel Xeon).", "r²SCAN single point, 3 runs (2 atoms, 7,776 k-points): 40 to 46 s each on 4 vCPUs (Intel Xeon), summing to 2.1 min.", "r²SCAN single point, 14 runs: from 20 s (72 atoms, 3×3×3 k-mesh, spin-polarised) to 4.6 min (71 atoms, 6×6×6 k-mesh) on 16 vCPUs (AMD EPYC), summing to 22 min.", "r²SCAN relaxation in a fixed cell, 12 runs (3×3×3 k-mesh): from 18 s (72 atoms, 4 steps) to 1.7 min (71 atoms, 6 steps) on 16 vCPUs (AMD EPYC), summing to 9.0 min.", "Together these used 8.6 vCPU-hours.", "Its runs, timed or not, include those on the perfect crystal, but not any shared ones behind its elements' energies and its competing phases."]}}